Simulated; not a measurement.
{"formula": "Ca2Ru5Ga9", "space_group": "I4/mmm", "property": "optical response and colour of a metal", "method": {"name": "r²SCAN", "program": "dft", "known_error": "In our tests on 21 metals, its reflectance near 633 nm missed the measured one by 4 percentage points in the median, but by 19 to 28 in copper, TiN and AuAl₂, and in an earlier test by 38 in VN."}, "notes": ["The spectrum is that of independent particles, without local fields or spin–orbit coupling. The free electrons' damping isn't calculated, but taken as 0.1 eV. The transitions between bands are smeared by 0.1 eV, and their lifetimes, which would smooth peaks and dips, are left out.", "A reflectance is a flat surface's at normal incidence, and the colour is that of its mirror reflection in daylight. They and ε are means over polarisations. The film is free-standing and has that mean ε, and the sunlight is AM1.5G. The sphere is far smaller than the wavelength, and a value for a range is a mean over photon energy.", "The lowest plasmon is taken as the first energy at which ε₁ rises through zero with an ε₂ under 2, or under 5 if that zero is sharp. The strongest peak of energy loss can lie far higher. Over 8 eV ε₁ often grazes zero, so the plasmon can be many eV wide, and another zero could have counted. Its energy hasn't been tested against measurement."], "structure": {"cell": {"a": 6.164, "c": 13.273}, "sites": [["Ca", "4c", 0, 0.5, 0], ["Ru", "2a", 0, 0, 0], ["Ru", "4d", 0, 0.5, 0.25], ["Ru", "4e", 0, 0, 0.3185], ["Ga", "2b", 0, 0, 0.5], ["Ga", "16m", 0.2093, 0.2093, 0.1488]], "relaxed_in": "r²SCAN", "starting_structure": "a calculated one, made by putting other elements into a structure from the Materials Project or the Crystallography Open Database and relaxing it with the learned potential PET-OMat"}, "values": {"unscreened_plasma_energy_of_free_electrons_eV": 2.13, "least_unscreened_plasma_energy_over_polarisations_eV": 1.95, "polarisation_of_plasmon_and_onset": "across c", "lowest_plasmon_eV": 17.16, "interband_onset_eV": null, "reflectance_percent": {"450 nm": 45, "550 nm": 53, "633 nm": 51, "650 nm": 51}, "permittivity_at_633_nm": {"ε1": 8.7, "ε2": 22}, "interband_ε2": {"0.5 eV": 29, "0.75 eV": 26, "1 eV": 25, "1.25 eV": 21, "1.5 eV": 20, "2 eV": 22, "3 eV": 13, "5 eV": 10}, "colour_CIELAB": {"L*": 77, "a*": -3, "b*": 6, "C*": 7}, "sunlight_absorbed_by_an_opaque_piece_percent": 50, "daylight_through_a_10_nm_film_percent": 21, "width_of_hyperbolic_range_eV": 0.0, "absorption_of_a_small_sphere_in_water_um2_per_um3": {"400 to 700 nm": 13, "700 to 1350 nm": 4.0}, "mean_interband_ε2_from_800_to_2500_nm": 24}, "ground_state": {"method": "r²SCAN", "program": "dft", "energy_above_hull_meV_per_atom": 0, "magnetic_order": "none"}, "notes_on_the_results": {"notes": ["The free electrons' plasma energy is 2.13 eV (2.2 across c and 1.9 along c). The plasmon is given for light polarised across c, where the crystal conducts best. That polarisation's ε₁ first rises through zero at 0.37 eV, but with an ε₂ of 26 that is too damped to count as a plasmon. The lowest zero that is sharp, or has little loss, is the plasmon at 17.16 eV.", "Up to 8 eV, the mean ε₂ of the transitions between bands has local peaks of 29 at 0.5 eV and 23 at 1.8 eV. For light polarised across c, the ε₂ of the transitions between bands is already over 1 at 0.3 eV, the lowest energy that is looked at, so no onset is given. A clear window, in which it stays under 1 just above the plasmon, is looked for only where the plasmon lies under 5 eV.", "At 633 nm, depending on the polarisation, it reflects 49% across c and 55% along c, a contrast of 6 points.", "The absorption of a small sphere of it in water has no strong, clear peak between 0.5 and 5 eV, but rises to 44 μm² per μm³ by 5 eV. The sphere's plasmon needs ε₁ near −3.5 and a small ε₂.", "From 3.91 eV to 5.24 eV, ε₁ is negative for one polarisation and positive for another, and that is the widest of several such stretches. But to count as hyperbolic it has to be larger in size than ε₂ in both, and no such range is 0.05 eV wide. Within that stretch it comes nearest at 4.48 eV, where ε is 5.0 + 13i across c and −2.9 + 10i along c."]}, "run_times": {"this_property": ["r²SCAN single point with independent-particle optics (16 atoms, 245 k-points, 220 bands, k·p interpolation between the k-points): 2.6 min on 4 vCPUs (Intel Xeon)."]}}